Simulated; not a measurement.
{"formula": "Rb2CdNp2Se6", "space_group": "C2/m", "property": "orbital make-up of the electronic states", "method": {"name": "r²SCAN+rVV10, with Löwdin's projections of the states", "program": "our DFT code", "known_error": "In our tests on 61 crystals, our DFT code and VASP agreed within 0.05 eV on a centre and 1 point on a share nine times in ten, but another choice of orbitals often changes a share by 10 to 60% of itself, and typically moves a centre by 0.1 eV, or by 0.3 for an early metal's d and 0.7 for a metal's p."}, "notes": ["Our DFT code projects the states on free atoms' orbitals, made orthogonal by Löwdin's method, and our own script averages over energy, so counts and shares are approximate.", "A shell's centre is the mean energy of the middle 80% of its filled states, over all its element's atoms, and its marks are the means around their 10% and 90% points. Its count includes its share of the bonds, so a formally empty shell has one too.", "In our tests against measurement (in arXiv:1505.05245 and arXiv:2007.11150), r²SCAN put the d states of Zn and Cd 1.6 to 3.2 eV too high.", "Energies are from the valence-band top, and states are counted down to −12 eV, or −17 for Rb 4p, Cd 4d, Np 6d and Se 4p. A shell may have gaps between its marks, so its centre is a mean and needn't be a level. Weight in a distant band can pull a mark far out, and the centre too.", "In reality the 5f states of Np are much changed by spin–orbit coupling and by correlation, which are left out, so their figures are only a rough guide.", "The shares of the highest filled and the lowest empty state are means over any states that are degenerate with them. Those within 0.3 eV can differ, since a flatter band nearby can outweigh that state.", "The rest of the states lies in shells that aren't named, such as most elements' outer s, or in no orbital, as between the atoms. Most metals' empty p shells aren't projected on, so their neighbours' counts and shares take in part of that weight.", "The d shell of Np is wide enough to take in part of the neighbours' states, so its weight in the filled states can be too high.", "These states are calculated without spin–orbit coupling, which would split Rb 4p and Se 4p.", "The remaining notes are on the crystal's structure and ground state.", "A partly filled 5f shell has several states in r²SCAN, and a calculation can end in one that is up to 0.1 eV per atom above the lowest, with another gap and another ranking of the magnetic orders.", "The ground state's moments on neptunium are the spins alone, without the orbital moments that spin–orbit coupling brings. The real moments on neptunium, and their order, may be quite different, or they may vanish.", "r²SCAN puts the filled 5f levels of neptunium too high and the empty ones too low, so the real gap may be much wider than r²SCAN's.", "r²SCAN+rVV10 can choose the wrong magnetic order, or give one to a crystal that really has none."], "structure": {"cell": {"a": 7.19, "b": 12.37, "c": 8.349, "beta": 105.65}, "sites": [["Rb", "4g", 0, 0.162, 0], ["Cd", "2c", 0, 0, 0.5], ["Np", "4h", 0, 0.3333, 0.5], ["Se", "4i", 0.2721, 0, 0.3092], ["Se", "8j", 0.2337, 0.1711, 0.6945]], "relaxed_in": "r²SCAN+rVV10", "starting_structure": "a calculated one from the Alexandria database"}, "values": {"filled_shells": {"Rb 4p": {"electrons_per_atom": 6.0, "centre_eV": -10.68, "lower_mark_eV": -11.1, "upper_mark_eV": -10.5}, "Cd 4d": {"electrons_per_atom": 10.0, "centre_eV": -7.95, "lower_mark_eV": -8.0, "upper_mark_eV": -7.9}, "Np 6d": {"electrons_per_atom": 2.3, "centre_eV": null, "lower_mark_eV": null, "upper_mark_eV": -1.2}, "Np 5f": {"electrons_per_atom": 3.9, "centre_eV": -0.81, "lower_mark_eV": -1.7, "upper_mark_eV": -0.2}, "Se 4p": {"electrons_per_atom": 4.7, "centre_eV": -1.75, "lower_mark_eV": -3.1, "upper_mark_eV": -0.6}}, "shares_within_0.3_eV_of_the_valence_band_top_percent": {"Np 5f": 52, "Se 4p": 44, "Np 6d": 2, "Cd 4d": 1, "the rest": 2}, "shares_within_0.3_eV_of_the_conduction_band_bottom_percent": {"Np 5f": 85, "Se 4p": 10, "Np 6d": 2, "the rest": 2}, "shares_of_the_highest_filled_state_percent": {"Np 5f": 52, "Se 4p": 45, "Np 6d": 1, "the rest": 1}, "shares_of_the_lowest_empty_state_percent": {"Np 5f": 91, "Se 4p": 4, "Np 6d": 2, "the rest": 3}}, "ground_state": {"method": "r²SCAN+rVV10", "program": "our DFT code", "energy_above_hull_meV_per_atom": 51, "magnetic_order": "antiferromagnetic"}, "notes_on_the_results": {"notes": ["Part of Np 6d lies far down, among the s bands, which pull its lower mark down to −12.0 eV, and can pull its centre too, which comes out at −3.62 eV, so neither is given as a value.", "The highest energy at which Rb 4p holds most of the states is −10.37 eV, and the next band begins 2.40 eV above that."]}, "run_times": {"this_property": ["Our DFT code, r²SCAN+rVV10 single point with density of states (22 atoms, 36 k-points, 288-point k-mesh for the density of states, spin-polarised): 4.7 min on 16 vCPUs (Intel Xeon)."]}}